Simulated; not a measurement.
{"formula": "ErAuSn", "space_group": "F-43m", "property": "band gap", "method": {"name": "HSE06, without phonons or spin–orbit coupling", "program": "our DFT code", "known_error": "In our tests on six semiconductors with 4f electrons in the core, HSE06's gap was narrower than the measured one, mostly an edge of absorption, by 0.35 eV on average and by up to 0.6."}, "notes": ["Real 4f levels can lie within the gap, and absorb light below it.", "Spin–orbit coupling, which is left out, may narrow this gap.", "The remaining notes are on the crystal's structure and ground state.", "Er is calculated as trivalent, with its 4f electrons held in the core, so their moment and levels are left out. Its PAW file is pslibrary's, regenerated with an added f projector that was set by agreement with VASP.", "The ground state's values with spin–orbit coupling are our DFT code's without it, plus the changes that VASP finds in r²SCAN, since our DFT code can't add it with our PAW files that hold 4f electrons in the core."], "structure": {"cell": {"a": 6.639}, "sites": [["Er", "4a", 0, 0, 0], ["Au", "4c", 0.25, 0.25, 0.25], ["Sn", "4b", 0.5, 0.5, 0.5]], "relaxed_in": "r²SCAN", "starting_structure": "a measured one from the Crystallography Open Database"}, "values": {"band_gap_eV": 0.19, "gap_type": "indirect", "valence_top_at": "Γ", "conduction_bottom_at": "X", "least_direct_gap_eV": 1.48, "least_direct_gap_at": "Γ", "band_gap_with_spin_orbit_eV": null}, "ground_state": {"method": "r²SCAN", "program": "our DFT code", "energy_above_hull_meV_per_atom": 0, "band_gap_eV": 0.12, "band_gap_with_spin_orbit_eV": 0.0, "magnetic_order_without_4f_moments": "none"}, "notes_on_the_results": {"notes": ["The gap with spin–orbit coupling isn't calculated, since our PAW files with 4f electrons in the core are only scalar-relativistic. The change that VASP finds in the ground state's gap can't stand in for it, since that gap is closed or may be inverted."]}, "run_times": {"this_property": ["Our DFT code, HSE06 single point (3 atoms, 6×6×6 k-mesh): 9 s on 16 vCPUs (AMD EPYC)."]}}